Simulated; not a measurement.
{"material": "amorphous In₄₁Si₂₄Ga₂₂Sn₁₃ oxide", "nominal_atomic_percent": {"Ga": 8.19, "In": 15.27, "O": 62.76, "Si": 8.94, "Sn": 4.84}, "how_its_cells_were_made": "The learned potential PET-MAD-S 1.6 cooled 6 melts of about 102 atoms (starting temperature 3500 to 4300 K) at 77 to 95 K/ps, with its pressure corrected to DFT's, to 45% of their starting temperature, and then to 300 K in a few ps. VASP, in r²SCAN+rVV10 without spin, then relaxed each glass's atoms and volume at 0 K. Springs kept the hot anions from pairing. So fast a quench leaves more disorder than a real glass has, and the composition may really crystallise or unmix.", "cells": 6, "density": {"method": "The volume that VASP's r²SCAN+rVV10 gave after the learned potential's quench.", "known_error": "It was 4% from the measured density (root mean square) in 45 oxide glasses and dense films.", "g_per_cm3": 5.34}, "thermal_conductivity": {"method": "Calculated by the harmonic theory of Allen and Feldman, in r²SCAN+rVV10 without spin, by our plane-wave PAW DFT code. That relaxed each cell's atoms again at its volume, to 0.003 eV/Å, and found its force constants by perturbation theory, at 500 eV and Γ. They were interpolated to 4×4×4 wavevectors, with the long-ranged forces of the Born charges. A mode's diffusivity sums its couplings to the others by the heat flux, and we gave that sum's delta function a Gaussian's standard deviation of 1.1 meV, which is four spacings of the lower half of the modes. The modes have Bose–Einstein statistics, and the structure is frozen at every temperature. Anharmonicity, the long free paths of sound waves, any electrons' heat and a film's interfaces are left out.", "known_error": "It usually reads low, and it failed its check on films. For about 55 bulk oxide glasses at room temperature, it gave a median 0.8 of the measured value, and 0.65 to 1.1 for eight in ten. About a quarter of those were measured as diffusivities, which we multiplied by our own heat capacities. For 19 oxide and nitride films the median was 0.8 too, but that range was 0.5 to 1.6, and it predicted the changes between one laboratory's films no better than assuming none. In–Zn and In–Ga–Zn oxides read 0.45 to 0.75, and no oxide of Hf or Zr could be checked. Other temperatures are nearly unchecked, and the cold values can be much lower still, as Si₃N₄'s was at 100 K.", "numerical_tests": "In tests on three to fourteen oxide cells each, other k-points, a higher cutoff or HSE06 moved the value at 300 K by under 2%. Twice the atoms moved Al₂O₃'s by 2%, and SiO₂'s by −1 ± 8%. VASP's force constants, with our own sum, agreed within 3% in two cells.", "cautions": ["Some of these results are doubtful; see the notes after them."], "at_300_k_w_per_m_k": 0.662, "its_standard_error_over_the_cells": 0.02, "by_cell_at_300_k_w_per_m_k": {"1": 0.688, "2": 0.636, "3": 0.658, "4": 0.601, "5": 0.676, "6": 0.711}, "thermal_diffusivity_at_300_k_mm2_per_s": 0.287, "by_temperature_w_per_m_k": {"100 K": 0.391, "150 K": 0.503, "200 K": 0.577, "250 K": 0.627, "300 K": 0.662, "400 K": 0.706, "500 K": 0.731, "600 K": 0.746}, "notes_on_the_results": {"cautions": ["In cells 1 and 6, some interpolated modes away from Γ are imaginary, and are left out."]}}, "minimum_thermal_conductivity": {"method": "Cahill and Pohl's formula, for comparison, with the speeds of sound from Voigt's averages of VASP's r²SCAN+rVV10 elastic constants. For those a learned potential proposed how the ions follow a strain.", "known_error": "For about 75 oxides and nitrides, the value at 300 K was a median 1.0 times the measured one, and 0.7 to 1.6 for eight in ten. Such cells' Young's moduli average about a fifth under the measured ones, so the speeds are probably a tenth low.", "longitudinal_and_transverse_speeds_km_per_s": [5.02, 2.51], "at_300_k_w_per_m_k": 0.91, "at_high_temperature_w_per_m_k": 1.0}, "thermodynamics": {"method": "Our harmonic sums over the same r²SCAN+rVV10 modes of our DFT code, at constant volume.", "known_error": "They weren't checked against measurements. They leave out anharmonicity, expansion, the glass transition and the configurational entropy.", "heat_capacity_j_per_g_k": {"100 K": 0.185, "150 K": 0.271, "200 K": 0.338, "250 K": 0.391, "300 K": 0.431, "400 K": 0.486, "500 K": 0.519, "600 K": 0.54}, "vibrational_entropy_at_300_k_j_per_k_and_mole_of_atoms": 19.4, "zero_point_energy_mev_per_atom": 75.3}, "vibrations": {"method": "Our sums over the same harmonic r²SCAN+rVV10 modes and Allen–Feldman diffusivities of our DFT code, with the cells pooled. A participation ratio is 1 where all atoms share a mode's energy equally.", "known_error": "They weren't checked against measurements. In four cells of various glasses, VASP's wavenumbers agreed within about 5 cm⁻¹ (root mean square). So small a cell describes the lowest band poorly, and overstates a localised mode's participation ratio.", "columns": ["per cent of the modes", "their mean diffusivity in mm²/s", "per cent of the conductivity at 300 K", "their mean participation ratio at Γ", "per cent of the infrared intensity at Γ, by the Born charges of every cell"], "by_wavenumber_per_cm": {"0 to 100": [9.6, 0.558, 25.5, 0.24, 1.1], "100 to 200": [18.8, 0.391, 34.0, 0.35, 5.1], "200 to 300": [15.9, 0.268, 18.4, 0.38, 9.6], "300 to 400": [11.2, 0.17, 7.4, 0.3, 9.0], "400 to 500": [10.9, 0.154, 5.5, 0.25, 14.3], "500 to 600": [11.0, 0.178, 5.5, 0.23, 15.3], "600 to 700": [7.7, 0.126, 2.2, 0.14, 9.6], "700 to 800": [3.9, 0.065, 0.5, 0.06, 6.0], "800 to 900": [4.1, 0.061, 0.3, 0.07, 9.4], "900 to 1000": [4.5, 0.103, 0.5, 0.08, 12.7], "1000 to 1100": [2.3, 0.086, 0.2, 0.05, 7.2], "1100 to 1200": [0.2, 0.072, 0.0, 0.03, 0.7]}}, "dielectric_response": {"method": "Perturbation theory in r²SCAN+rVV10 by our DFT code, on a shifted 2×2×2 mesh, with the ions' part from the harmonic modes at Γ. One soft mode can dominate that part in a cell, so these are medians over every cell.", "known_error": "These weren't themselves checked against measurements. In 356 oxide cells both constants were a median 2% above those of a method in VASP, whose static constant erred by about 25% against measured oxides. That one was 1.6 to 1.8 times too high for five of nine films with much La or Zr, and only 0.4 to 0.6 of the four highest measured constants, those of Nb₂O₅, SrTa₂O₆, LaLuO₃ and a bismuth borate.", "electronic_dielectric_constant": 3.58, "static_dielectric_constant": 12.0, "mean_born_charges_e": {"Ga": 2.92, "In": 3.27, "O": -1.95, "Si": 3.25, "Sn": 3.92}}, "run_times": ["r²SCAN+rVV10 relaxation, perturbation theory with a field and Allen–Feldman sums in our DFT code, 6 runs (102 atoms): 470 to 625 s each on 16 vCPUs (AMD EPYC)."]}